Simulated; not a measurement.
{"formula": "NaLi3BaB6O12", "space_group": "R-3", "property": "Bader charges", "method": {"name": "r²SCAN, with Bader's analysis of the density", "program": "our DFT code", "known_error": "In our tests on over 100 crystals, our DFT code's and VASP's mean charges of an element differed by 0.01 e in the median, and by about 0.3 e at most, in perchlorates, where our DFT code's match a calculation with all the electrons."}, "notes": ["A Bader charge is not an oxidation state: in a salt it's usually smaller, and in an alloy it also counts how the atoms share the space.", "Our own script averages the atoms' charges, and gives any maximum of the density on a bond between two like atoms of a non-metal or metalloid to those atoms.", "The remaining notes are on the crystal's structure and ground state.", "The gap in r²SCAN is typically 20 to 30% too narrow, by our tests."], "values": {"mean_charges_e": {"Na": 0.88, "Li": 0.9, "Ba": 1.68, "B": 2.42, "O": -1.65}, "mean_basin_volumes_Å3": {"Na": 8.1, "Li": 3.1, "Ba": 25.7, "B": 1.4, "O": 15.5}}, "structure": {"cell": {"a": 9.433, "c": 18.661}, "sites": [["Na", "6c", 0, 0, 0.1684], ["Li", "18f", 0.0456, 0.2737, 0.0534], ["Ba", "6c", 0, 0, 0.3512], ["B", "18f", 0.0135, 0.6082, 0.4178], ["B", "18f", 0.0229, 0.4949, 0.1617], ["O", "18f", 0.0154, 0.5135, 0.3647], ["O", "18f", 0.0198, 0.7958, 0.5371], ["O", "18f", 0.0368, 0.7976, 0.1193], ["O", "18f", 0.0785, 0.4913, 0.8952]], "relaxed_in": "r²SCAN", "starting_structure": "a calculated one from the Materials Project"}, "ground_state": {"method": "r²SCAN", "program": "our DFT code", "energy_above_hull_meV_per_atom": 0, "magnetic_order": "none"}, "run_times": {"this_property": ["Our DFT code, r²SCAN single point with Bader charges (46 atoms, 80 k-points): 28 s on 16 vCPUs (AMD EPYC)."]}}